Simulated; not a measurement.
{"formula": "C6H8Cl2N2Pt", "space_group": "P2/c", "property": "band gap", "method": {"name": "HSE06, without phonons or spin–orbit coupling, but for the values that name the coupling", "program": "dft", "known_error": ""}, "notes": ["If this gap lies between the filled and the empty d levels of Pt, excitations within that shell can absorb light far below it.", "The change that spin–orbit coupling makes to the gap is from HSE06 made self-consistent with it.", "Coordinates of k are in the reciprocal axes of the conventional cell."], "values": {"band_gap_eV": 2.93, "gap_type": "indirect", "valence_top_at": "Γ", "conduction_bottom_at": "zone-boundary point k = (0.5, 0, 0)", "least_direct_gap_eV": 2.98, "least_direct_gap_at": "zone-boundary point k = (0.5, 0, 0)", "band_gap_with_spin_orbit_eV": 2.87, "least_direct_gap_with_spin_orbit_eV": 2.92}, "structure": {"cell": {"a": 6.931, "b": 10.391, "c": 6.559, "beta": 115.76}, "sites": [["N", "4g", 0.2156, 0.1395, 0.3195], ["H", "4g", 0.1942, 0.415, 0.8155], ["H", "4g", 0.2841, 0.1328, 0.209], ["H", "4g", 0.3357, 0.1323, 0.4804], ["H", "4g", 0.3948, 0.3768, 0.3852], ["Pt", "2e", 0, 0.9944, 0.25], ["C", "4g", 0.1097, 0.2637, 0.2875], ["C", "4g", 0.1107, 0.4939, 0.2881], ["C", "4g", 0.2222, 0.3787, 0.3263], ["Cl", "4g", 0.2706, 0.1591, 0.8481]], "relaxed_in": "r²SCAN+rVV10", "starting_structure": "a measured one from the Crystallography Open Database"}, "ground_state": {"method": "r²SCAN+rVV10", "program": "dft", "energy_above_hull_meV_per_atom": 213, "band_gap_eV": 1.74, "band_gap_with_spin_orbit_eV": 1.69, "magnetic_order": "none"}, "run_times": {"this_property": ["HSE06 single point with band energies (38 atoms, 24 k-points, bands at 4 k-points): 48 s on 16 vCPUs (Intel Xeon).", "HSE06 single point (38 atoms, 12 k-points): 17 s on 16 vCPUs (Intel Xeon).", "HSE06+SOC single point (38 atoms, 12 k-points): 99 s on 16 vCPUs (Intel Xeon).", "Together these used 44 vCPU-minutes."]}}